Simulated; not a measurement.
{"formula": "C16H4F10N4", "space_group": "P-1", "property": "spin–orbit splittings at the band edges", "method": {"name": "r²SCAN with spin–orbit coupling", "program": "dft", "known_error": "In our tests on 11 semiconductors with no atom heavier than tellurium, r²SCAN's split-off energies were typically 5% under the measured ones (in Carrier and Wei, arXiv:cond-mat/0403409), while its gaps are usually too narrow, and its spin splittings have had only one test against measurement (Sakano et al., arXiv:1205.3005)."}, "notes": ["The bands, and so the gap, were made self-consistent with spin–orbit coupling, with no atom moved.", "The crystal has an inversion, which with time reversal keeps every level twofold, so no band's spins are split.", "Coordinates of k are in the reciprocal axes of the conventional cell.", "The remaining notes are on the crystal's structure and ground state.", "In a crystal of molecules, the gap in r²SCAN+rVV10 was typically 35 to 45% narrower than by G₀W₀ in our tests."], "structure": {"cell": {"a": 4.786, "b": 7.011, "c": 10.519, "alpha": 86.58, "beta": 83.93, "gamma": 89.34}, "sites": [["C", "2i", 0.0308, 0.3823, 0.2893], ["C", "2i", 0.1518, 0.2062, 0.0838], ["C", "2i", 0.2489, 0.7018, 0.5291], ["C", "2i", 0.2618, 0.3246, 0.1876], ["C", "2i", 0.2956, 0.3972, 0.6483], ["C", "2i", 0.342, 0.8303, 0.4223], ["C", "2i", 0.3873, 0.5245, 0.5438], ["C", "2i", 0.4372, 0.2174, 0.6628], ["H", "2i", 0.231, 0.9652, 0.411], ["H", "2i", 0.3653, 0.1223, 0.7442], ["N", "2i", 0.0347, 0.7481, 0.6152], ["N", "2i", 0.0818, 0.4466, 0.7332], ["F", "2i", 0.062, 0.7044, 0.9654], ["F", "2i", 0.0645, 0.035, 0.1356], ["F", "2i", 0.3564, 0.1792, 0.9904], ["F", "2i", 0.3908, 0.4793, 0.1283], ["F", "2i", 0.4591, 0.2141, 0.2417]], "relaxed_in": "r²SCAN+rVV10", "starting_structure": "a measured one from the Crystallography Open Database"}, "values": {"r²SCAN_gap_without_the_coupling_eV": 2.26, "r²SCAN_gap_with_the_coupling_eV": 2.26, "valence_top_at": "near k = (−0.42, 0.08, 0.21)", "conduction_bottom_at": "zone-boundary point k = (0, 0.5, 0.5)", "valence_spin_splitting_meV": 0, "valence_spin_splitting_coefficient_α_eV_Å": 0, "conduction_spin_splitting_meV": 0, "conduction_spin_splitting_coefficient_α_eV_Å": 0}, "ground_state": {"method": "r²SCAN+rVV10", "program": "dft", "energy_above_hull_meV_per_atom": 212, "magnetic_order": "none"}, "notes_on_the_results": {"notes": ["Without the coupling, neither edge is a threefold level that lies clear of the other bands, so no split-off energy is given."]}, "run_times": {"this_property": ["r²SCAN single point, 2 runs (34 atoms): 9 s (30 k-points) and 12 s (120 k-points) on 16 vCPUs (AMD EPYC).", "r²SCAN single point with band energies, 2 runs (34 atoms, 30 k-points): 11 s (bands at 29 k-points) and 26 s (bands at 132 k-points) on 16 vCPUs (AMD EPYC).", "r²SCAN+SOC single point with band energies (34 atoms, 30 k-points, with a search for the band edges over many further k-points): 20 s on 16 vCPUs (AMD EPYC).", "Together these used 21 vCPU-minutes."]}}